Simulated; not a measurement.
{"formula": "Li2PbGeS4", "space_group": "I-42m", "property": "relaxed structure and ground state", "method": {"name": "optB88-vdW", "program": "VASP 6.6.1", "in_general": "The crystal is relaxed with density functional theory in VASP, a plane-wave PAW code, using optB88-vdW, a nonlocal van der Waals functional, with spin. DFT starts from a learned potential's guess (PET-MAD or PET-OMat) where that lies near the starting structure, and from the starting structure too where the guess goes far. A few collinear magnetic orders are tried wherever a moment survives, and the relaxation keeps the starting symmetry unless such an order lowers it. All this is at 0 K, for perfectly ordered crystals, without zero-point energy, spin–orbit coupling or a Hubbard U. VASP gives the energies, forces and stresses, and our own optimiser moves the atoms and the cell, with the stress corrected for the finite cutoff.", "caveats": ["Spin–orbit coupling, which is left out, may narrow this gap. In our tests on 186 insulators with lead, pooled over methods from PBE and r²SCAN to hybrids and G₀W₀, it took 0.3 eV off the gap in the median, and up to 1.4."]}, "values": {"volume_Å3_per_atom": 21.11, "density_g_per_cm3": 4.15, "formation_energy_eV_per_atom": -0.917, "band_gap_eV": 2.18, "least_direct_gap_eV": 2.27, "magnetic_order": "none"}, "structure": {"cell": {"a": 6.528, "c": 7.924}, "sites": [["Li", "4d", 0, 0.5, 0.25], ["Pb", "2a", 0, 0, 0], ["Ge", "2b", 0, 0, 0.5], ["S", "8i", 0.199, 0.199, 0.3378]], "relaxed_in": "optB88-vdW", "starting_structure": "a measured one from the Crystallography Open Database", "before_relaxation": {"space_group": "I-42m", "cell": {"a": 6.522, "c": 7.76}, "sites": [["Li", "4d", 0, 0.5, 0.25], ["Pb", "2a", 0, 0, 0], ["Ge", "2b", 0, 0, 0.5], ["S", "8i", 0.197, 0.197, 0.3376]]}}, "measured": ["Measured at an unlisted temperature: a = 6.522 Å and c = 7.760 Å (Aitken et al., Chemistry of Materials, 2001; COD 4002652). The relaxed volume is 2.3% larger. In the measured cell, the relaxed fractional coordinates put every atom within 0.02 Å of its measured place."], "notes_on_the_results": {"notes": ["Relaxed Li₂PbGeS₄: space group I-42m, 8 atoms in the primitive cell, 21.11 Å³ per atom, 4.15 g/cm³", "Neighbours: Li has 4 S at 2.46 Å [LiS₄, with angles of 95 and 147°]. Pb has 8 S (4 at 3.06 and 4 at 3.25 Å) [PbS₈ triangular dodecahedron]. Ge has 4 S at 2.24 Å [GeS₄ tetrahedron]. S has 1 Ge at 2.24 Å, 2 Li at 2.46 Å and 2 Pb at 3.06 and 3.25 Å. The shortest Li–Pb distance is 3.82 Å, Li–Ge 3.82 Å, Li–Li 3.96 Å and Pb–Ge 3.96 Å.", "Formation energy: −0.917 eV per atom, from bcc Li (space group Im-3m), fcc Pb (space group Fm-3m), Ge (space group Fd-3m) and orthorhombic S₈ (space group Fddd).", "Magnetism: no moments survive from a start with parallel spins.", "Band gap (optB88-vdW): 2.18 eV, indirect, from the zone-boundary point k = (0.5, 0, 0.5) to a point near k = (0.29, 0.29, 0.57). The least direct gap is 2.27 eV, at a point near k = (0.69, 0, 0.17). Spin–orbit coupling, which is left out, may narrow this gap. In our tests on 186 insulators with lead, pooled over methods from PBE and r²SCAN to hybrids and G₀W₀, it took 0.3 eV off the gap in the median, and up to 1.4. Here k is in the reciprocal axes of the conventional cell."]}, "run_times": {"this_calculation": ["The learned potential PET-MAD, first guess at the structure, which DFT may not use (8 atoms): 10 s on 4 vCPUs (Intel Xeon).", "VASP, optB88-vdW single point (8 atoms, 3×3×3 k-mesh, spin-polarised, light settings): 21 s on 16 vCPUs (AMD EPYC).", "The learned potential PET-OMat, finite-difference Hessian to precondition DFT's relaxation, 2 runs (8 atoms): 11 to 12 s each on 4 vCPUs (AMD EPYC).", "VASP, optB88-vdW relaxation, 2 runs (8 atoms): 69 s (3×3×3 k-mesh, 5 steps) and 75 s (5×5×5 k-mesh, 3 steps) on 16 vCPUs.", "VASP, optB88-vdW single point with band energies (8 atoms, 75 k-points, bands at 116 k-points): 66 s on 16 vCPUs (AMD EPYC).", "Together these used 64 vCPU-minutes."]}}